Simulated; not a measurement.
{"formula": "KCl", "space_group": "Fm-3m", "property": "relaxed structure and ground state", "method": {"name": "MS2", "program": "VASP 6.6.1", "in_general": "The crystal is relaxed with density functional theory in VASP, a plane-wave PAW code, using MS2, a meta-GGA functional, with spin. DFT starts from a learned potential's guess (PET-MAD or PET-OMat) where that lies near the starting structure, and from the starting structure too where the guess goes far. A few collinear magnetic orders are tried wherever a moment survives, and the relaxation keeps the starting symmetry unless such an order lowers it. All this is at 0 K, for perfectly ordered crystals, without zero-point energy, spin–orbit coupling, a Hubbard U or long-range dispersion forces. VASP gives the energies, forces and stresses, and our own optimiser moves the atoms and the cell, with the stress corrected for the finite cutoff. In our tests, runs on one structure settled in states up to 0.17 eV per atom apart, and volumes were up to 8% too small."}, "values": {"volume_Å3_per_atom": 31.12, "density_g_per_cm3": 1.99, "formation_energy_eV_per_atom": -2.095, "band_gap_eV": 5.81, "least_direct_gap_eV": 5.81, "magnetic_order": "none"}, "structure": {"cell": {"a": 6.291}, "sites": [["K", "4a", 0, 0, 0], ["Cl", "4b", 0.5, 0.5, 0.5]], "relaxed_in": "MS2", "starting_structure": "a measured one from the Crystallography Open Database", "before_relaxation": {"space_group": "Fm-3m", "cell": {"a": 6.288}, "sites": [["K", "4a", 0, 0, 0], ["Cl", "4b", 0.5, 0.5, 0.5]]}}, "measured": ["Measured at 298 K: a = 6.288 Å (Walker et al., American Mineralogist 89, 204, 2004; COD 9003112). The relaxed volume is 0.1% larger."], "notes_on_the_results": {"notes": ["Relaxed KCl: space group Fm-3m, 2 atoms in the primitive cell, 31.12 Å³ per atom, 1.99 g/cm³", "Neighbours: K has 6 Cl at 3.15 Å [KCl₆ octahedron]. Cl has 6 K at 3.15 Å.", "Formation energy: −2.095 eV per atom, from bcc K (space group Im-3m) and Cl₂ molecules.", "Magnetism: no moments survive from a start with parallel spins.", "Band gap (MS2): 5.81 eV, direct, at Γ."]}, "run_times": {"this_calculation": ["VASP, MS2 single point, 2 runs (2 atoms): 11 s (4×4×4 k-mesh, spin-polarised, light settings) and 13 s (7×7×7 k-mesh) on 4 vCPUs (Intel Xeon).", "The learned potential PET-OMat, finite-difference Hessian to precondition DFT's relaxation (2 atoms): 11 s on 4 vCPUs (AMD EPYC).", "VASP, MS2 relaxation (2 atoms, 4×4×4 k-mesh, 3 steps): 23 s on 4 vCPUs (Intel Xeon).", "VASP, MS2 single point with band energies (2 atoms, 5×5×5 k-mesh, bands at 49 k-points): 30 s on 4 vCPUs (Intel Xeon).", "Together these used 5.9 vCPU-minutes."]}}